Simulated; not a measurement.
{"formula": "Rh5In7", "space_group": "I4mm", "property": "orbital make-up of the electronic states", "method": {"name": "r²SCAN, with Löwdin's projections of the states", "program": "our DFT code", "known_error": "In our tests on 61 crystals, our DFT code and VASP agreed within 0.05 eV on a centre and 1 point on a share nine times in ten, but another choice of orbitals often changes a share by 10 to 60% of itself, and typically moves a centre by 0.1 eV, or by 0.3 for an early metal's d and 0.7 for a metal's p."}, "notes": ["Our DFT code projects the states on free atoms' orbitals, made orthogonal by Löwdin's method, and our own script averages over energy, so counts and shares are approximate.", "A shell's centre is the mean energy of the middle 80% of its filled states, over all its element's atoms, and its marks are the means around their 10% and 90% points. Its count includes its share of the bonds, so a formally empty shell has one too.", "Energies are from the Fermi level, and states are counted down to −12 eV, or −17 for In 5s and In 5p. A shell may have gaps between its marks, so its centre is a mean and needn't be a level. Weight in a distant band can pull a mark far out, and the centre too.", "Densities of states are of both spins, and are converged to about 5%, except beside narrow peaks and in dips. Those at the Fermi level are averaged over about 0.1 eV, so beside a steep edge they take in its tail.", "The rest of the states lies in shells that aren't named, such as most elements' outer s, or in no orbital, as between the atoms. Most metals' empty p shells aren't projected on, so their neighbours' counts and shares take in part of that weight.", "These states are calculated without spin–orbit coupling, which would split In 5p."], "values": {"filled_shells": {"Rh 4d": {"electrons_per_atom": 8.5, "centre_eV": -2.16, "lower_mark_eV": -4.0, "upper_mark_eV": -0.7}, "In 5s": {"electrons_per_atom": 1.1, "centre_eV": -5.62, "lower_mark_eV": -8.1, "upper_mark_eV": -2.1}, "In 5p": {"electrons_per_atom": 1.8, "centre_eV": -3.21, "lower_mark_eV": -7.0, "upper_mark_eV": -0.6}}, "states_at_the_fermi_level_per_eV_per_atom": 0.61, "mean_states_per_eV_per_atom_in_ranges_from_the_fermi_level": {"−1.5 to 0 eV": 0.98, "−0.3 to 0 eV": 0.57, "0 to 0.3 eV": 0.51, "0 to 1.5 eV": 0.39}, "shares_at_the_fermi_level_percent": {"Rh 4d": 50, "In 5p": 36, "In 5s": 8, "the rest": 6}, "states_at_the_fermi_level_per_eV_per_atom_of_its_element": {"Rh 4d": 0.74, "In 5s": 0.079, "In 5p": 0.37}}, "structure": {"cell": {"a": 8.684, "c": 6.264}, "sites": [["Rh", "2a", 0, 0, 0], ["Rh", "8d", 0.2399, 0, 0.2831], ["In", "2a", 0, 0, 0.5814], ["In", "4b", 0, 0.5, 0.0425], ["In", "8c", 0.217, 0.217, 0.9574]], "relaxed_in": "r²SCAN", "starting_structure": "a calculated one from the Alexandria database"}, "ground_state": {"method": "r²SCAN", "program": "our DFT code", "energy_above_hull_meV_per_atom": 105, "magnetic_order": "none"}, "notes_on_the_results": {"notes": ["Within 1.5 eV of the Fermi level the density of states, per eV and atom and averaged over about 0.1 eV, is highest (1.51) at −1.15 eV. Within 1.5 eV of the Fermi level it is lowest (0.31) at +0.95 eV."]}, "run_times": {"this_property": ["Our DFT code, r²SCAN single point with density of states (12 atoms, 7×7×7 k-mesh, 13×13×13 k-mesh for the density of states): 62 s on 16 vCPUs (Intel Xeon)."]}}